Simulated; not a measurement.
{"formula": "V6MoIr", "space_group": "Amm2", "property": "electric field gradients and quadrupole couplings", "method": {"name": "r²SCAN", "program": "dft", "known_error": "These runs use's own PAW data, which differ from the ground state's."}, "notes": ["The gradients are for atoms at rest. Vzz is the tensor's principal value of largest size. A coupling is the size of eQVzz/h, for the isotope's tabulated quadrupole moment Q (Stone, IAEA, INDC(NDS)-0833, 2021). A site's number counts its element's sites in the structure's order.", "Spin–orbit coupling is left out, which can move the gradients at and beside Ir. In our tests it moved some heavy elements' by next to nothing, and Bi's in Bi₂Se₃ by over half."], "caution": "Some of these results are doubtful; see the notes after them.", "values": {"sites": {"V1": {"Vzz_1e21_V_per_m2": -1.59, "asymmetry": 0.13, "isotope": "51V", "quadrupole_coupling_size_MHz": 1.99, "highest_NQR_line_MHz": 0.427}, "V2": {"Vzz_1e21_V_per_m2": 3.09, "asymmetry": 0.11, "isotope": "51V", "quadrupole_coupling_size_MHz": 3.89, "highest_NQR_line_MHz": 0.832}, "V3": {"Vzz_1e21_V_per_m2": 0.15, "asymmetry": 0.94, "isotope": "51V", "quadrupole_coupling_size_MHz": 0.195, "highest_NQR_line_MHz": 0.038}, "V4": {"Vzz_1e21_V_per_m2": -0.33, "asymmetry": 0.3, "isotope": "51V", "quadrupole_coupling_size_MHz": 0.414, "highest_NQR_line_MHz": 0.088}, "Mo": {"Vzz_1e21_V_per_m2": -3.3, "asymmetry": 0.19, "isotope": "95Mo", "quadrupole_coupling_size_MHz": 1.75, "highest_NQR_line_MHz": 0.522}, "Ir": {"Vzz_1e21_V_per_m2": 1.92, "asymmetry": 0.66, "Vzz_axis": "along a", "isotope": "191Ir", "quadrupole_coupling_size_MHz": 38.0, "highest_NQR_line_MHz": 20.3}}}, "structure": {"cell": {"a": 4.232, "b": 6.012, "c": 8.483}, "sites": [["V", "2a", 0, 0, 0], ["V", "2b", 0.5, 0, 0.2436], ["V", "4d", 0, 0.2439, 0.247], ["V", "4e", 0.5, 0.2482, 0.997], ["Mo", "2a", 0, 0, 0.4964], ["Ir", "2b", 0.5, 0, 0.7502]], "relaxed_in": "r²SCAN", "starting_structure": "a guess, made by putting other elements into another crystal's structure, and relaxing or resizing it with learned potentials"}, "ground_state": {"method": "r²SCAN", "program": "dft", "energy_above_hull_meV_per_atom": 4, "magnetic_order": "none"}, "notes_on_the_results": {"notes": ["By Löwdin's projections in the DFT code, Ir's d orbitals hold 7.87 electrons, and dxy + dx²−y² − (dxz + dyz)/2 − dz² is −0.01, with z along the axis of Vzz. These counts move charge from anions to cations, so they compare only between sites with like neighbours, and to about 0.03 electron. A positive imbalance makes Vzz more positive, but uneven p orbitals, which aren't counted, often outweigh it.", "The gradient at Ir is less sure than the known error says.", "At V1, V2, V3, V4 and Mo, a coarser mesh of k-points may change the gradient by up to a quarter, or by 0.04 × 10²¹ V/m² where it is small.", "Where the asymmetry is near 1, Vzz's sign and axis say little."]}, "run_times": {"this_property": ["r²SCAN single point with electric field gradients (8 atoms, 3,920 k-points): 2.0 min on 4 vCPUs (Intel Xeon).", "r²SCAN single point with electric field gradients on a coarser k-mesh as a check (8 atoms, 1,728 k-points): 67 s on 4 vCPUs (Intel Xeon).", "r²SCAN single point (8 atoms, 768 k-points): 46 s on 4 vCPUs (AMD EPYC).", "Together these used 16 vCPU-minutes."]}}